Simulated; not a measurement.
{"formula": "CaAg2O4", "space_group": "I4_1/a", "property": "point defect", "of": {"defect": "C on O's site"}, "method": {"name": "HSE06 supercell at one k-point, with the atoms held where r²SCAN left them after a search in PBEsol, and corrected for its size", "program": "VASP 6.6.1, with our DFT code for the band gap and the permittivities, and pydefect 0.10.1 for the correction"}, "notes": ["Charges from +2 to −2 were calculated, in a supercell of 70 atoms whose images lie 10.1 Å apart. There, at one mean-value k-point, away from Γ, VASP relaxed 18 defect structures with PBEsol, and then, with r²SCAN, the best at each charge that the defect held. A relaxation stops, often at its first step in the second functional, once it is predicted to gain under 4 meV more in the first or 8 meV in the second, and that gain is counted. One that runs out of steps may have up to 50 meV left. The size correction (after Kumagai and Oba) uses a static permittivity of 10.5 to 13.5 by axis.", "Only the nearest neighbours are listed, so longer bonds may be left out.", "The remaining notes are on the crystal's structure and ground state.", "In our tests on oxides and fluorides of Cu or Ag that is beyond divalent, the gap in r²SCAN was typically 45 to 65% narrower than HSE06's, which may itself be too wide."], "caution": "Some of these results are doubtful; see the notes after them.", "values": {"host_band_gap_eV": 2.48, "stable_charges": [1, 0], "further_charges_may_be_stable": true, "transition_levels": [{"charges": "+1/0", "above_valence_band_eV": 1.57, "below_conduction_band_eV": 0.91}]}, "structure": {"origin_choice": 2, "cell": {"a": 5.939, "c": 10.056}, "sites": [["Ag", "8c", 0, 0, 0], ["Ca", "4b", 0, 0.25, 0.625], ["O", "16f", 0.1488, 0.0456, 0.8233]], "relaxed_in": "r²SCAN", "starting_structure": "a calculated one from the Materials Project"}, "ground_state": {"method": "r²SCAN", "program": "our DFT code", "energy_above_hull_meV_per_atom": 0, "magnetic_order": "none"}, "notes_on_the_results": {"notes": ["VASP then ran HSE06 on four of the defect's structures and on the perfect cell, with the atoms held. Those are the states that were stable in r²SCAN or might become so, and the hybrid hasn't tested any other charge. The valence-band top is the perfect cell's highest level, moved by r²SCAN's step from its k-point to the true top, and the gap of 2.5 eV is HSE06's by our DFT code.", "A charge of +2 or −1 isn't counted, since its last carriers may belong to the host, and stay near the defect only in so small a cell. But it may be a real state of the defect.", "As the Fermi level rises through the gap, the defect's charge seems to go from +2 to +1, then 0, then −1. (+2/+1) isn't settled, and came out 0.84 eV above the valence-band top and 1.64 eV below the conduction-band bottom. (+1/0) lies 1.57 eV above the valence-band top and 0.91 eV below the conduction-band bottom. (0/−1) isn't settled, and came out 2.13 eV above the valence-band top and 0.35 eV below the conduction-band bottom.", "Counting from the valence-band top, the study from r²SCAN's energies, in the same gap, has (+1/0) at 1.52 eV.", "At a charge of −1, with one unpaired electron and 62% of the atoms' spin on three Ag and two O, it has 1 O at 1.19 Å and 2 Ag at 2.00 Å, where O had 2 Ag at 2.00 Å and 2 Ca at 2.47 to 2.50 Å (of which 2 Ca are now 2.96 to 3.08 Å away), and lies 0.4 Å off the site, and one O atom has moved 2.8 Å towards the defect's site. At a charge of 0, it has 1 O at 1.18 Å and 2 Ag at 2.00 Å, where O had 2 Ag at 2.00 Å and 2 Ca at 2.47 to 2.50 Å (of which 2 Ca are now 2.95 to 3.11 Å away), and lies 0.4 Å off the site, and one O atom has moved 2.8 Å towards the defect's site. At a charge of +1, with one unpaired electron and 55% of the atoms' spin on one O and one Ag, it has 1 O at 1.19 Å and 2 Ag at 1.98 Å, where O had 2 Ag at 2.00 Å and 2 Ca at 2.47 to 2.50 Å (of which 2 Ca are now 2.98 to 3.22 Å away), and lies 0.5 Å off the site, and one O atom has moved 2.5 Å towards the defect's site. At a charge of +2, it has 1 O at 1.19 Å and 2 Ag at 1.99 Å, where O had 2 Ag at 2.00 Å and 2 Ca at 2.47 to 2.50 Å (of which 2 Ca are now 3.03 to 3.21 Å away), and lies 0.5 Å off the site, and one O atom has moved 2.2 Å towards the defect's site.", "At a charge of +1, HSE06 leaves a force of 1.1 eV/Å, net of any in the perfect cell, on an atom, so that state might gain up to some tenths of an eV by relaxing.", "HSE06 often makes so wide a gap too narrow, by a few tenths of an eV or, in the widest, by over 2 eV, so levels may lie further from one edge or both than is given, and one just inside the true gap may be missed.", "The remaining notes are on the crystal's structure and ground state.", "Learned potentials relaxed some other structures of this formula and put them higher, and DFT didn't calculate them, so one may still be lower."], "on_the_method": {"known_error": "Only two deep acceptors' levels were checked, which were 0.06 and 0.13 eV deeper than measured."}}, "run_times": {"this_property": ["Our DFT code, r²SCAN single point (14 atoms, 4×4×4 k-mesh): 6 s on 4 vCPUs (Intel Xeon Platinum 8488C).", "Our DFT code, HSE06 single point with band energies (14 atoms, 5×5×5 k-mesh, bands at 2 k-points): 89 s on 16 vCPUs (Intel Xeon).", "Our DFT code, r²SCAN single point with band energies (14 atoms, 5×5×5 k-mesh, bands at 4 k-points): 15 s on 4 vCPUs (Intel Xeon).", "Our DFT code, r²SCAN DFPT Γ-point phonons, permittivity and Born charges with their ground state (14 atoms, 128 k-points, further k-points of its own for the field's response): 41 s on 16 vCPUs (AMD EPYC).", "pydefect, finite-size charge corrections, 20 runs: 2 to 3 s each on 4 vCPUs (AMD EPYC), summing to 43 s.", "Its runs, timed or not, include those on the perfect crystal, and the semilocal search for the defect's structures."]}}